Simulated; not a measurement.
{"formula": "AlVO4", "space_group": "I-4", "property": "point defect", "of": {"defect": "O vacancy"}, "method": {"name": "DD-RSH-CAM supercell at one k-point, with the atoms held where r²SCAN left them after a search in PBEsol, and corrected for its size", "program": "VASP 6.6.1, with our DFT code for the band gap and the permittivities, and pydefect 0.10.1 for the correction", "known_error": "Seven anion vacancies' levels were 0.2 eV from measured ones on average."}, "notes": ["Charges from +2 to −2 were calculated, in a supercell of 48 atoms whose images lie 11.1 Å apart. There, at one mean-value k-point, away from Γ, VASP relaxed twelve defect structures with PBEsol, and then, with r²SCAN, the best at each charge that the defect held. A relaxation stops, often at its first step in the second functional, once it is predicted to gain under 4 meV more in the first or 8 meV in the second, and that gain is counted. One that runs out of steps may have up to 50 meV left. The size correction (after Kumagai and Oba) uses a static permittivity of 4.4 to 4.5 by axis.", "VASP then ran DD-RSH-CAM on four of the defect's structures and on the perfect cell, with the atoms held. Those are the states that were stable in r²SCAN or might become so, and the hybrid hasn't tested any other charge. The valence-band top is the perfect cell's highest level, moved by r²SCAN's step from its k-point to the true top, and the gap of 8.3 eV is DD-RSH-CAM's by our DFT code. DD-RSH-CAM's share of exact exchange falls from 100% at short range to 40% at long range, which is the inverse of the crystal's electronic permittivity, and is half way between at 0.4 Å. Where a band edge is made of d levels whose shell isn't full, DD-RSH-CAM's gap can be far too wide: by 1 to 3 eV in the monoxides from MnO to NiO (Liu et al., 2020, J. Phys.: Condens. Matter 32, 015502). In our tests it is 0.7 eV too wide in TiO₂, whose shell is empty, and in LiCoO₂, whose cobalt has no moment, it is 6.5 eV where HSE06 gives 4.2.", "The remaining notes are on the crystal's structure and ground state.", "In our tests on thirteen oxides of pentavalent V, the gap in r²SCAN was from 13% narrower than the measured one to 30% wider, and more often wider."], "caution": "Some of these results are doubtful; see the notes after them.", "values": {"host_band_gap_eV": 8.33, "stable_charges": [2, 1, 0, -1], "further_charges_may_be_stable": true, "transition_levels": [{"charges": "+2/+1", "above_valence_band_eV": 0.87, "below_conduction_band_eV": 7.46}, {"charges": "+1/0", "above_valence_band_eV": 5.96, "below_conduction_band_eV": 2.37}, {"charges": "0/-1", "above_valence_band_eV": 6.13, "below_conduction_band_eV": 2.2}]}, "structure": {"cell": {"a": 5.547, "c": 7.937}, "sites": [["Al", "2a", 0, 0, 0], ["V", "2c", 0, 0.5, 0.25], ["O", "8g", 0.0438, 0.2536, 0.1267]], "relaxed_in": "r²SCAN", "starting_structure": "a calculated one from the Open Quantum Materials Database"}, "ground_state": {"method": "r²SCAN", "program": "our DFT code", "energy_above_hull_meV_per_atom": 40, "magnetic_order": "none"}, "notes_on_the_results": {"notes": ["As the Fermi level rises through the gap, the defect's charge goes from +2 to +1, then 0, then −1. (+2/+1) lies 0.87 eV above the valence-band top and 7.46 eV below the conduction-band bottom. (+1/0) lies 5.96 eV above the valence-band top and 2.37 eV below the conduction-band bottom. (0/−1) lies 6.13 eV above the valence-band top and 2.20 eV below the conduction-band bottom.", "Counting from the valence-band top, the study from r²SCAN's energies, in HSE06's gap of 5.0 eV, has (+2/+1) at 0.31 eV; (+1/0) at 2.81 eV. That puts (+2/+1) 4.71 eV and (+1/0) 2.20 eV below HSE06's conduction-band bottom.", "At a charge of +2, its nearest V (at first 1.70 Å away) moves about 0.05 Å outwards, and its nearest Al (at first 1.75 Å away) moves about 0.8 Å outwards. At a charge of +1, with one unpaired electron and 84% of the atoms' spin on one V, its nearest V (at first 1.70 Å away) moves about 0.15 Å outwards, and its nearest Al (at first 1.75 Å away) moves about 0.6 Å outwards. At a charge of 0, its nearest V (at first 1.70 Å away) moves about 0.15 Å inwards, and its nearest Al (at first 1.75 Å away) moves about 0.3 Å inwards. At a charge of −1, with one unpaired electron and 86% of the atoms' spin on one V, its nearest V (at first 1.70 Å away) moves about 0.2 Å inwards, and its nearest Al (at first 1.75 Å away) moves about 0.3 Å inwards.", "At a charge of −1, DD-RSH-CAM leaves a force of 4.0 eV/Å, net of any in the perfect cell, on an atom, so that state might gain up to some tenths of an eV by relaxing.", "The study in r²SCAN has these doubts, which the hybrid hasn't tested. At a charge of +2, the V that has lost its O may regain a fourth bond by sharing an anion from nearby. Two thirds of such vacancies relaxed to that form in our runs, but no starting structure had it, and this one may have missed it. Of eight that missed it and were repeated in a larger supercell, two reached it there, in zircon-type YVO₄ and ScVO₄, and their energies fell by 1.7 and 1.0 eV. So here the energy at +2 may be too high, and a level too low or missing.", "The charge 0 is stable by only 0.08 eV, which is within this method's error, so it may not be stable at all. In the study in r²SCAN, the last hole at a charge of +2 is bound hardly more deeply, if at all, than one that traps itself in the perfect crystal, which gains 0.49 eV with its self-interaction avoided. So it may belong or pass to the host, and that charge may not be stable. In the study in r²SCAN, the last electron at a charge of −1 is bound hardly more deeply, if at all, than one that traps itself in the perfect crystal, which gains 0.87 eV with its self-interaction avoided. So it may belong or pass to the host, and that charge may not be stable.", "The remaining notes are on the crystal's structure and ground state.", "The crystal's relaxation moved far from the starting structure.", "The crystal lies 40 meV per atom above another structure of this formula, one from the Materials Project in space group P-1."]}, "run_times": {"this_property": ["Our DFT code, r²SCAN DFPT permittivity and Born charges with their ground state (6 atoms, 4×4×4 k-mesh, further k-points of its own for the field's response): 10 s on 4 vCPUs (AMD EPYC).", "Our DFT code, RPA@r²SCAN dielectric matrix at one q-point with its ground state (6 atoms, 4 k-points, 1,096 empty bands, 150 eV screening cutoff): 12 s on 16 vCPUs (AMD EPYC).", "Our DFT code, DD-RSH-CAM single point (6 atoms, 4×4×4 k-mesh): 15 s on 16 vCPUs (AMD EPYC).", "Our DFT code, DD-RSH-CAM's screened stand-in single point with band energies (6 atoms, 4×4×4 k-mesh, bands at 1 k-point): 25 s on 16 vCPUs (AMD EPYC).", "Our DFT code, r²SCAN single point (6 atoms, 4×4×4 k-mesh): 5 s on 4 vCPUs (AMD EPYC).", "Our DFT code, HSE06 single point with band energies (6 atoms, 4×4×4 k-mesh, bands at 1 k-point): 13 s on 16 vCPUs (AMD EPYC).", "Our DFT code, r²SCAN single point with band energies (6 atoms, 6×6×6 k-mesh, bands at 4 k-points): 6 s on 4 vCPUs (AMD EPYC).", "Our DFT code, r²SCAN DFPT Γ-point phonons, permittivity and Born charges with their ground state (6 atoms, 4×4×4 k-mesh, further k-points of its own for the field's response): 20 s on 4 vCPUs (AMD EPYC).", "pydefect, finite-size charge corrections, 15 runs: 2 to 3 s each on 4 vCPUs (AMD EPYC), summing to 34 s.", "Its runs, timed or not, include those on the perfect crystal, and the semilocal search for the defect's structures."]}}